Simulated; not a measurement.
{"formula": "CrMo2S4", "space_group": "C2/c", "property": "effective masses", "method": {"name": "HSE06 without spin–orbit coupling or phonons, as the bare bands' conductivity masses, averaged over each edge's carriers at 300 K", "program": "dft", "known_error": "We have no test on magnets or on bands so narrow or on so narrow a gap, and in our tests on 15 crystals without moments and with gaps over 1 eV, HSE06's electron masses were typically 10% from the measured ones, while holes' are less sure."}, "notes": ["The masses are averaged over any magnetic domains, with the moments held in their order, which a real crystal may have lost at 300 K.", "HSE06 can open a false gap in a magnetic chalcogenide, pnictide or intermetallic compound of V, Cr, Fe, Co or Ni that is really a metal, or make a real gap far too wide: in one of our tests three times the measured one.", "The remaining notes are on the crystal's structure and ground state.", "A measured crystal that otherwise matches it is reported with a distortion to a lower symmetry, which the calculated one lacks.", "r²SCAN can give a metal moments that are too large, or that the real one lacks, and can choose the wrong order."], "caution": "Some of these results are doubtful; see the notes after them.", "values": {"electron_mass_mₑ": 2.7, "electron_mass_in_the_lightest_direction_mₑ": 1.8, "electron_mass_in_the_heaviest_direction_mₑ": 4.0, "electron_density_of_states_mass_mₑ": 2.3, "effective_density_of_conduction_states_at_300_K_per_cm3": 8.7e+19, "hole_mass_mₑ": 3.9, "hole_mass_in_the_lightest_direction_mₑ": 3.1, "hole_mass_in_the_heaviest_direction_mₑ": 6.2, "hole_density_of_states_mass_mₑ": 5.7, "effective_density_of_valence_states_at_300_K_per_cm3": 3.4e+20}, "structure": {"cell": {"a": 11.921, "b": 6.555, "c": 13.018, "beta": 113.76}, "sites": [["Cr", "4e", 0, 0.1235, 0.25], ["Cr", "4e", 0, 0.6318, 0.25], ["Mo", "8f", 0.1532, 0.1491, 0.5064], ["Mo", "8f", 0.1604, 0.3983, 0.0077], ["S", "8f", 0.0039, 0.1302, 0.606], ["S", "8f", 0.0111, 0.3824, 0.1133], ["S", "8f", 0.2167, 0.1279, 0.3545], ["S", "8f", 0.2338, 0.3777, 0.8655]], "relaxed_in": "r²SCAN", "starting_structure": "a measured one from the Crystallography Open Database"}, "ground_state": {"method": "r²SCAN", "program": "dft", "energy_above_hull_meV_per_atom": 15, "magnetic_order": "antiferromagnetic"}, "notes_on_the_results": {"notes": ["Electrons at 300 K, from the DFT code's levels in HSE06, without spin–orbit coupling, which isn't set up here for magnets. The sums are on a k-mesh of 768 points, calculated only where there are carriers. HSE06's levels were found at 645 distinct points, and give a gap of 0.83 eV.", "Over all their valleys, the conductivity mass is 1.82 mₑ at 12° from a, 3.06 along b and 3.98 at 12° from the normal to the ab plane, with a harmonic mean of 2.66. The density-of-states mass is 2.29 mₑ, and so the complexity factor is 0.8, which is that mass over the conductivity mass's harmonic mean in all three directions, both unrounded, to the power 3/2. Among the calculated states within 0.1 eV of the edge, the next band of its spin lies at least 0.06 eV higher at the same wavevector. At the centre of the edge's valley, the two are 0.15 eV apart.", "The magnetic cell is twice as large as the crystal's primitive cell. That folds the bands, so the next band can be the same one, brought from another wavevector.", "Holes at 300 K, from the DFT code's levels in HSE06, without spin–orbit coupling, which isn't set up here for magnets. The sums are on a k-mesh of 576 points, calculated only where there are carriers. HSE06's levels were found at 531 distinct points, and give a gap of 0.82 eV.", "Over all their valleys, the conductivity mass is 3.12 mₑ along a, 3.39 along b and 6.18 normal to the ab plane, with a harmonic mean of 3.86. The density-of-states mass is 5.70 mₑ, and so the complexity factor is 1.8, which is that mass over the conductivity mass's harmonic mean in all three directions, both unrounded, to the power 3/2. Somewhere among the calculated states within 0.1 eV of the edge, the band comes within 0.015 eV of the next of its spin. At the centre of the edge's valley, the two are 0.05 eV apart.", "The masses are averaged over any magnetic domains, with the moments held in their order, which a real crystal may have lost at 300 K. Among opposed moments, carriers in the magnetic shell's own bands disturb the spins as they move, which these bands leave out. That can make them several times heavier, above all with spin ½.", "Real carriers in bands so narrow often hop as small polarons, which are left out.", "The remaining notes are on the crystal's structure and ground state.", "The crystal's relaxation began in space group Cc with 28 atoms in the primitive cell, and ended within 0.03 Å of the higher symmetry of space group C2/c.", "The ground state's bands, in r²SCAN, touch or overlap only slightly, and that functional can close a real gap."]}, "run_times": {"this_property": ["HSE06 single point with band energies, 159 runs (56 atoms, 6 k-points, spin-polarised): from 99 s (bands at 3 k-points) to 5.0 min (bands at 15 k-points) on 32 vCPUs (AMD EPYC), summing to 9.1 h.", "PBEsol+U single point, 5 runs (56 atoms, 4 k-points, spin-polarised): 41 to 79 s each on 4 vCPUs, summing to 4.6 min.", "PBEsol+U search for the lowest filling of the orbitals (56 atoms, 4 k-points, spin-polarised, light settings): 2.9 min on 16 vCPUs (AMD EPYC).", "HSE06 single point with band energies (56 atoms, 6 k-points, bands at 3 k-points, spin-polarised): 25 min on 32 vCPUs (AMD EPYC).", "Together these used 306 vCPU-hours."]}}